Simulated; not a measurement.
{"formula": "Tl4Mn3InF12", "space_group": "Im-3m", "property": "magnetic ground state among collinear orders", "method": {"name": "r²SCAN+U (U = 1.7 eV on Mn)", "program": "dft", "known_error": "On oxides and halides with a U in our tests, it told rightly whether a magnet has a net moment or is an antiferromagnet in 158 of 184, missed measured ordered moments by 0.3 μB on average, and gave an order to 10 of 11 that really have none. Its competing phases and elements may have used any of our builds. Put on one zero, their energies agreed within 0.13 meV per atom in nine of ten, but about one magnetic run in fifty ended in another state."}, "notes": ["The moments are spins alone, and a site's is that within a sphere whose radius is about 0.4 of its atom's shortest bond.", "The values with spin–orbit coupling rest on a further run, with no atom moved and the spins started along c. All the others leave it out.", "In our tests on five chlorides and bromides, the gap in r²SCAN with a U was up to 1.5 eV too narrow. We have tested no fluoride, whose gap may be several eV too narrow."], "caution": "Some of these results are doubtful; see the notes after them.", "structure": {"cell": {"a": 8.607}, "sites": [["Tl", "8c", 0.25, 0.25, 0.25], ["Mn", "6b", 0, 0.5, 0.5], ["In", "2a", 0, 0, 0], ["F", "12d", 0.25, 0, 0.5], ["F", "12e", 0.2598, 0, 0]], "relaxed_in": "r²SCAN+U (U = 1.7 eV on Mn)", "starting_structure": "a calculated one from the Alexandria database"}, "values": {"magnetic_order": "antiferromagnetic", "kind_of_order_is_decided_in_this_method": true, "net_moment_μB_per_formula_unit": 0.0, "site_moments_μB": {"Mn": [4.19, -4.19], "In": [0.13, -0.13]}, "with_spin_orbit": {"sizes_of_spin_moments_μB": {"Mn": 4.19}}, "without_it_on_the_same_k_points": {"sizes_of_spin_moments_μB": {"Mn": 4.19}}, "list_of_orders": [{"order": "the ground state's order (spins opposed in all of the Mn–Mn pairs at 4.31 Å)", "energy_meV_per_magnetic_atom": -23}, {"order": "parallel spins", "energy_meV_per_magnetic_atom": 0}, {"order": "spins opposed in 1/3 of the Mn–Mn pairs at 4.31 Å", "energy_meV_per_magnetic_atom": 11.4}, {"order": "spins opposed in 2/3 of the Mn–Mn pairs at 4.31 Å", "energy_meV_per_magnetic_atom": 12.1}]}, "ground_state": {"method": "r²SCAN+U", "program": "dft", "energy_above_hull_meV_per_atom": 61}, "notes_on_the_results": {"notes": ["By their coarse meshes of k-points, the list's energies can be several meV off.", "Spins are opposed in all of the Mn–Mn pairs at 4.30 Å and in none at 6.09 Å. The spins form alternating (111) layers, 2.5 Å apart. The pairs that F bridges at over 140° are Mn–F–Mn at 4.30 Å (180°), all opposed.", "This is the lowest state found from four collinear starts. The list's distances and energies, per Mn, are from rougher runs with fewer k-points, on the structure relaxed from parallel spins. With the two compared states relaxed and with the full k-points, this state lies 23 meV per Mn below parallel spins. In the list, the state at +12.1 is a metal.", "The electrons with a U may settle in several states, and this is the lowest that a search found in this cell.", "The ground state's band edges weren't searched for again with spin–orbit coupling, so its gap with that may be too wide."]}}